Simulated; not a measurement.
{"formula": "TaPd2Zn", "space_group": "P4/mmm", "property": "orbital make-up of the electronic states", "method": {"name": "r²SCAN, with Löwdin's projections of the states", "program": "our DFT code", "known_error": "In our tests on 61 crystals, our DFT code and VASP agreed within 0.05 eV on a centre and 1 point on a share nine times in ten, but another choice of orbitals often changes a share by 10 to 60% of itself, and typically moves a centre by 0.1 eV, or by 0.3 for an early metal's d and 0.7 for a metal's p."}, "notes": ["Our DFT code projects the states on free atoms' orbitals, made orthogonal by Löwdin's method, and our own script averages over energy, so counts and shares are approximate.", "A shell's centre is the mean energy of the middle 80% of its filled states, over all its element's atoms, and its marks are the means around their 10% and 90% points. Its count includes its share of the bonds, so a formally empty shell has one too.", "In our tests against measurement (in arXiv:1505.05245 and arXiv:2007.11150), r²SCAN put the d states of Zn and Cd 1.6 to 3.2 eV too high.", "Energies are from the Fermi level, and states are counted down to −12 eV, or −17 for Ta 5d and Zn 3d. A shell may have gaps between its marks, so its centre is a mean and needn't be a level. Weight in a distant band can pull a mark far out, and the centre too.", "Densities of states are of both spins, and are converged to about 5%, except beside narrow peaks and in dips. Those at the Fermi level are averaged over about 0.1 eV, so beside a steep edge they take in its tail.", "The rest of the states lies in shells that aren't named, such as most elements' outer s, or in no orbital, as between the atoms. Most metals' empty p shells aren't projected on, so their neighbours' counts and shares take in part of that weight.", "These states are calculated without spin–orbit coupling, which would split Ta 5d."], "values": {"filled_shells": {"Ta 5d": {"electrons_per_atom": 4.0, "centre_eV": -2.49, "lower_mark_eV": -5.2, "upper_mark_eV": -0.4}, "Pd 4d": {"electrons_per_atom": 9.3, "centre_eV": -3.74, "lower_mark_eV": -5.5, "upper_mark_eV": -2.1}, "Zn 3d": {"electrons_per_atom": 10.0, "centre_eV": -7.56, "lower_mark_eV": -7.9, "upper_mark_eV": -6.6}}, "states_at_the_fermi_level_per_eV_per_atom": 0.46, "mean_states_per_eV_per_atom_in_ranges_from_the_fermi_level": {"−1.5 to 0 eV": 0.56, "−0.3 to 0 eV": 0.42, "0 to 0.3 eV": 0.46, "0 to 1.5 eV": 0.5}, "shares_at_the_fermi_level_percent": {"Ta 5d": 51, "Pd 4d": 29, "the rest": 19}, "states_at_the_fermi_level_per_eV_per_atom_of_its_element": {"Ta 5d": 0.94, "Pd 4d": 0.26, "Zn 3d": 0.006}}, "structure": {"cell": {"a": 2.841, "c": 7.421}, "sites": [["Ta", "1a", 0, 0, 0], ["Pd", "2h", 0.5, 0.5, 0.2672], ["Zn", "1b", 0, 0, 0.5]], "relaxed_in": "r²SCAN", "starting_structure": "a calculated one from the Alexandria database"}, "ground_state": {"method": "r²SCAN", "program": "our DFT code", "energy_above_hull_meV_per_atom": 34, "magnetic_order": "none"}, "notes_on_the_results": {"notes": ["Within 1.5 eV of the Fermi level the density of states, per eV and atom and averaged over about 0.1 eV, is highest (0.76) at −1.10 eV. Within 1.5 eV of the Fermi level it is lowest (0.34) at +1.45 eV."]}, "run_times": {"this_property": ["Our DFT code, r²SCAN single point with density of states (4 atoms, 720 k-points, 4,761-point k-mesh for the density of states): 20 s on 4 vCPUs (AMD EPYC)."]}}